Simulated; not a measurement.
{"formula": "GdYScSbO7", "space_group": "Imma", "property": "orbital make-up of the electronic states", "method": {"name": "r²SCAN, with Löwdin's projections of the states", "program": "our DFT code", "known_error": "In our tests on 61 crystals, our DFT code and VASP agreed within 0.05 eV on a centre and 1 point on a share nine times in ten, but another choice of orbitals often changes a share by 10 to 60% of itself, and typically moves a centre by 0.1 eV, or by 0.3 for an early metal's d and 0.7 for a metal's p."}, "notes": ["Our DFT code projects the states on free atoms' orbitals, made orthogonal by Löwdin's method, and our own script averages over energy, so counts and shares are approximate.", "A shell's centre is the mean energy of the middle 80% of its filled states, over all its element's atoms, and its marks are the means around their 10% and 90% points. Its count includes its share of the bonds, so a formally empty shell has one too.", "What a shell has below the lowest energy that is counted, as in the 2s bands of N, O and F, is left out, so its count can be short.", "r²SCAN puts Gd's filled 4f states about 3 eV too high, and its empty ones too low.", "Energies are from the valence-band top, and states are counted down to −12 eV, or −17 for Sb 5s. A shell may have gaps between its marks, so its centre is a mean and needn't be a level. Weight in a distant band can pull a mark far out, and the centre too.", "The shares of the highest filled and the lowest empty state are means over any states that are degenerate with them. Those within 0.3 eV can differ, since a flatter band nearby can outweigh that state.", "The rest of the states lies in shells that aren't named, such as most elements' outer s, or in no orbital, as between the atoms. Most metals' empty p shells aren't projected on, so their neighbours' counts and shares take in part of that weight.", "The d shells of Gd, Y and Sc are wide enough to take in part of the neighbours' states, so their weight in the filled states can be too high.", "These states are calculated without spin–orbit coupling, which would split Gd 4f and Sb 5p.", "The remaining notes are on the crystal's structure and ground state.", "The gap in r²SCAN is typically 20 to 30% too narrow, by our tests.", "r²SCAN can choose the wrong magnetic order, or give one to a crystal that really has none."], "structure": {"cell": {"a": 7.308, "b": 7.404, "c": 10.357}, "sites": [["Gd", "4a", 0, 0, 0], ["Y", "4c", 0.25, 0.25, 0.25], ["Sc", "4d", 0.25, 0.25, 0.75], ["Sb", "4b", 0, 0, 0.5], ["O", "4e", 0, 0.25, 0.1322], ["O", "4e", 0, 0.25, 0.4292], ["O", "4e", 0, 0.25, 0.8478], ["O", "16j", 0.1991, 0.0292, 0.6259]], "relaxed_in": "r²SCAN", "starting_structure": "a calculated one from the Materials Project"}, "values": {"filled_shells": {"Gd 5d": {"electrons_per_atom": 1.1, "centre_eV": -2.65, "lower_mark_eV": -4.1, "upper_mark_eV": -1.2}, "Gd 4f": {"electrons_per_atom": 7.1, "centre_eV": -2.65, "lower_mark_eV": -2.9, "upper_mark_eV": -2.0}, "Y 4d": {"electrons_per_atom": 1.1, "centre_eV": -2.94, "lower_mark_eV": -4.6, "upper_mark_eV": -1.5}, "Sc 3d": {"electrons_per_atom": 1.2, "centre_eV": -2.5, "lower_mark_eV": -4.6, "upper_mark_eV": -1.1}, "Sb 5s": {"electrons_per_atom": 0.7, "centre_eV": -8.08, "lower_mark_eV": -8.8, "upper_mark_eV": -5.5}, "Sb 5p": {"electrons_per_atom": 1.0, "centre_eV": -4.84, "lower_mark_eV": -6.4, "upper_mark_eV": -3.0}, "O 2p": {"electrons_per_atom": 5.0, "centre_eV": -2.36, "lower_mark_eV": -4.8, "upper_mark_eV": -0.8}}, "shares_within_0.3_eV_of_the_valence_band_top_percent": {"O 2p": 93, "Gd 4f": 3, "Sc 3d": 1, "Gd 5d": 1, "the rest": 2}, "shares_within_0.3_eV_of_the_conduction_band_bottom_percent": {"Sb 5s": 31, "O 2p": 22, "Sc 3d": 15, "Gd 5d": 7, "Y 4d": 4, "Gd 4f": 2, "the rest": 19}, "shares_of_the_highest_filled_state_percent": {"O 2p": 98, "the rest": 2}, "shares_of_the_lowest_empty_state_percent": {"Sb 5s": 31, "O 2p": 21, "Sc 3d": 13, "Gd 5d": 6, "Y 4d": 4, "the rest": 25}}, "ground_state": {"method": "r²SCAN", "program": "our DFT code", "energy_above_hull_meV_per_atom": 0, "magnetic_order": "antiferromagnetic"}, "run_times": {"this_property": ["Our DFT code, r²SCAN single point with density of states (22 atoms, 5×5×5 k-mesh, 10×10×10 k-mesh for the density of states, spin-polarised): 4.2 min on 16 vCPUs (Intel Xeon)."]}}